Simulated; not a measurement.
{"formula": "CaLa2Cu2O6", "space_group": "I4/mmm", "property": "band gap and magnetic moments under pressure", "method": {"name": "r²SCAN, from cells of slightly less and more volume with the shape and atoms relaxed, at 0 K", "program": "dft", "known_error": "In our tests of r²SCAN on nine mostly stiff crystals without moments, the gap's dE/d ln V was on average 1.0 eV from the measured one and its dE/dP 7 meV per GPa, though a soft crystal's error per GPa can be many times that, and those tests say nothing of a magnet's slopes."}, "notes": ["The remaining notes are on the crystal's structure and ground state.", "r²SCAN can choose the wrong magnetic order, or give one to a crystal that really has none."], "caution": "Some of these results are doubtful; see the notes after them.", "structure": {"cell": {"a": 3.804, "c": 19.385}, "sites": [["Ca", "2a", 0, 0, 0], ["La", "4e", 0, 0, 0.1749], ["Cu", "4e", 0, 0, 0.42], ["O", "4e", 0, 0, 0.295], ["O", "8g", 0, 0.5, 0.0818]], "relaxed_in": "r²SCAN", "starting_structure": "a calculated one from the Open Quantum Materials Database"}, "values": {"gap_slope_with_pressure_meV_per_GPa": 0.4, "gap_slope_with_log_volume_eV": -0.05, "least_direct_gap_slope_with_log_volume_eV": -0.38, "log_moment_slope_with_log_volume": 0.39, "hydrostatic_bulk_modulus_GPa": 147}, "ground_state": {"method": "r²SCAN", "program": "dft", "energy_above_hull_meV_per_atom": 9, "band_gap_eV": 0.63, "magnetic_order": "antiferromagnetic"}, "notes_on_the_results": {"notes": ["With 2% less and more volume (steps of 0.02 in ln V), and the shape and atoms relaxed, in the same magnetic order, the pressure changes by +3.08 and −2.81 GPa, which is a bulk modulus of 147 GPa. Each 1% of volume changes a by 0.29% and c by 0.42%.", "The r²SCAN gap changes by 0 meV when squeezed and by −2 meV when stretched, so dE/d ln V is −0.05 eV and dE/dP is 0.4 meV per GPa. The two sides differ, so that slope is rough.", "The least direct gap changes by +6 meV when squeezed and by −9 meV when stretched, so its dE/d ln V is −0.38 eV and its dE/dP is 2.6 meV per GPa.", "The integral of the spin density's size, which is 0.12 μB per atom, changes by −0.75% when squeezed and by +0.79% when stretched, so d ln m/d ln V is 0.39.", "A slope of under 1 eV in the volume is within the method's error, so even its sign is unsure.", "The remaining notes are on the crystal's structure and ground state.", "Without a U, the gap in r²SCAN of a compound with moments on an open d shell can be several times too narrow."]}, "run_times": {"this_property": ["r²SCAN relaxation in a fixed cell, 6 runs (22 atoms, 128 k-points, spin-polarised): from 28 s (2 steps) to 4.3 min (6 steps) on 16 vCPUs (AMD EPYC), summing to 9.2 min.", "r²SCAN single point with band energies, 3 runs (22 atoms, 128 k-points, bands at 29 k-points, spin-polarised): 17 to 25 s each on 16 vCPUs (AMD EPYC), summing to 60 s.", "Together these used 2.7 vCPU-hours."]}}